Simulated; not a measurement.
{"reaction": "Y(iPr-amd)3 + H2O → Y(OH)(iPr-amd)2 + HiPr-amd", "what": "Exchange of iPr-amd in tris(N,N'-diisopropylacetamidinato)yttrium with H2O, in the gas", "ligands": {"iPr-amd": "N,N'-diisopropylacetamidinato", "OH": "hydroxo"}, "about": "Each species is calculated as one uncharged molecule in vacuum, in its lowest form found, whatever its form in a real solid, liquid or vapour. Molecules are chosen to fill series, and some have never been made.", "series": ["Exchange of iPr-amd in M(iPr-amd)3 with H2O, in the gas", "Exchange of X in YX3 with H2O, in the gas"], "method": {"program": "The DFT code, in Gaussian basis sets, with all electrons and scalar relativity (X2C).", "structures": "Shapes, conformers and spins were searched with the learned potential OrbMol-v2. The lowest few of each spin were then relaxed in PBE0-D3(BJ), which also gave the harmonic vibrations. That used x2c-TZVPPall on C and H, and the energies' basis on other atoms.", "energies": "Single points on those structures, each with a search for lower electronic states, in x2c-TZVPPall (quadruple zeta from K on) with added diffuse functions, and with no counterpoise correction. Open shells are unrestricted, and so is a singlet where that lowers it. Each species has the spin that is lowest in ωB97M-V, which is the main method. ωB97M(2) is a double hybrid.", "thermal_terms": "An ideal gas at 1 bar, of rigid rotors with PBE0-D3(BJ)'s unscaled harmonic vibrations. The entropy of modes under about 100 cm⁻¹ is damped by Grimme's formula. Only one conformer counts, so entropies and free energies of floppy molecules are rough. All the methods share these terms, and the spin–orbit shift.", "charges_and_bond_orders": "Intrinsic charges and spin populations come from the DFT code's own form of intrinsic atomic orbitals, and bond orders are Wiberg–Mayer indices in similar orbitals.", "spin_orbit_coupling": "Its shift is that of self-consistent two-component PBE0, in a triple-zeta basis with spin–orbit core potentials on heavy atoms. A light degenerate radical has its first-order lowering instead, and a free F, Cl or Br atom has its hydride's shift plus that lowering (an atom's from the DFT code's built-in PBE atom)."}, "check_against_measurements": "This reaction counts as unchecked, as the check had too few cases like it. On 30 measured exchange enthalpies (nearly all the mean, per ligand, of replacing all of a centre's halides, methyls or hydrides with HF or water), ωB97M-V is off by a mean of 5 kJ/mol (11%), and passes the marks that were set beforehand.", "check_of_the_search": "Of 139 random reactions that were searched again, with 2.5 times the effort and other random starts, 0 of 263 species and 2 of 32 saddles came out over 4 kJ/mol lower. The largest fall in a barrier was 41 kJ/mol (13%). The reaction enthalpies moved by a mean of 0.1 kJ/mol (0.04%). That leaves out 1 whose repeat hadn't ended.", "products_less_reactants": {"enthalpy_at_298_K_kJ_per_mol": {"ωB97M-V": 56.7, "PBE0-D3(BJ)": 47.4, "r²SCAN-D4": 43.9, "ωB97M(2)": 55.0}, "agreement": "The 4 values agree on its sign. They span 13 kJ/mol, or 23% of ωB97M-V's.", "its_parts_kJ_per_mol": {"ωB97M-V electronic energy": 55.3, "spin–orbit shift": 0.0, "PBE0-D3(BJ) zero-point energy": 3.9, "heating to 298 K": -2.5}, "PBE0-D3(BJ)_entropy_at_298_K_J_per_mol_K": 86, "ωB97M-V_Gibbs_energy_at_1_bar_kJ_per_mol": {"298 K": 31, "500 K": 13, "700 K": -6}, "D3(BJ)_dispersion's_part_of_PBE0's_value_kJ_per_mol": 46.8}, "barrier": {"path": "One step, in the reactant's spin, in which one molecule of the co-reactant binds to the centre, and passes a hydrogen to the leaving ligand's donor atom. No other mechanism was searched, and one may be faster. Any complex of the two reactants isn't calculated here. Where a Lewis acid meets a base such as NH3 or H2O, the barrier from their complex can be higher by 100 kJ/mol or more.", "search": "It's the lowest found in 48 tries with the learned potential OrbMol-v2, refined in PBE0-D3(BJ). Only the potential's own saddle, which lies close by, was followed downhill to both sides.", "check_against_measurements": "This kind of step is unchecked, as the check had no such case. A check on 9 measured activation energies (of β-hydride elimination from alkyls of B, Al and Ga, and of the decay of SiH4, Si2H6 and GeH4) missed its marks, as only 5 gave a saddle in PBE0. With ωB97M-V added for such saddles, 9 of the same cases give one, and ωB97M-V is off by a mean of 10 kJ/mol (6.3%), and most on Si2H6, whose saddle lies under its products. Its changes between like molecules are 83% off, and too few are clear for a verdict.", "notes": ["The saddle lies below the separate reactants, which first bind to each other.", "In enthalpy the saddle lies below the separate products, so parting those takes more than this barrier."], "from_the_separate_reactants_to_the_saddle_without_tunnelling": {"enthalpy_at_298_K_kJ_per_mol": {"ωB97M-V": -48.6, "PBE0-D3(BJ)": -50.3, "r²SCAN-D4": -59.8, "ωB97M(2)": -45.6}, "agreement": "The 4 values agree on its sign. They span 14 kJ/mol, or 29% of ωB97M-V's.", "its_parts_kJ_per_mol": {"ωB97M-V electronic energy": -45.9, "spin–orbit shift": 0.0, "PBE0-D3(BJ) zero-point energy": 3.6, "heating to 298 K": -6.3}, "PBE0-D3(BJ)_entropy_at_298_K_J_per_mol_K": -172, "ωB97M-V_Gibbs_energy_at_1_bar_kJ_per_mol": {"298 K": 3, "500 K": 37, "700 K": 71}, "D3(BJ)_dispersion's_part_of_PBE0's_value_kJ_per_mol": -19.4}, "saddle_in_PBE0-D3(BJ)": {"imaginary_wavenumber_cm⁻¹": 130, "breaking": [{"bond": "O–H", "length_Å": 1.096, "order": 0.52}, {"bond": "Y–N", "length_Å": 2.894, "order": 0.11}], "forming": [{"bond": "N–H", "length_Å": 1.422, "order": 0.32}, {"bond": "Y–O", "length_Å": 2.344, "order": 0.36}], "moving_hydrogen's_intrinsic_charge_e": 0.34, "centre's_intrinsic_charge_e": 1.3, "atoms_Å": "Y 0.000 0.000 0.000; C -2.669 1.891 -2.270; C -2.250 0.553 -2.856; C -1.495 0.784 -4.163; N -1.442 -0.167 -1.901; C -1.316 -1.486 -1.956; C -2.168 -2.328 -2.867; N -0.425 -2.000 -1.120; C -0.168 -3.412 -0.981; C 0.776 -3.920 -2.065; C 0.431 -3.656 0.396; H -3.268 1.759 -1.370; H -3.253 2.467 -2.991; H -1.783 2.471 -2.001; H -3.169 -0.005 -3.091; H -0.606 1.387 -3.970; H -2.119 1.310 -4.891; H -1.165 -0.153 -4.613; H -1.971 -3.390 -2.748; H -3.225 -2.146 -2.659; H -1.996 -2.063 -3.910; H -1.103 -3.988 -1.037; H 0.972 -4.988 -1.950; H 0.362 -3.753 -3.062; H 1.724 -3.383 -2.004; H 0.635 -4.717 0.556; H -0.248 -3.313 1.178; H 1.371 -3.107 0.494; C 3.757 1.314 -3.427; C 2.302 0.871 -3.332; C 2.169 -0.610 -3.649; N 1.766 1.108 -2.008; C 1.183 2.238 -1.648; C 1.167 3.454 -2.536; N 0.565 2.241 -0.474; C 0.073 3.472 0.113; C 1.189 4.225 0.830; C -1.044 3.138 1.088; H 4.360 0.766 -2.698; H 4.165 1.120 -4.421; H 3.864 2.379 -3.214; H 1.722 1.417 -4.086; H 2.745 -1.204 -2.935; H 2.535 -0.829 -4.653; H 1.128 -0.924 -3.575; H 1.742 3.310 -3.445; H 0.141 3.707 -2.812; H 1.578 4.315 -2.008; H -0.347 4.132 -0.658; H 2.012 4.465 0.153; H 1.592 3.607 1.634; H 0.821 5.158 1.262; H -1.874 2.644 0.580; H -0.677 2.468 1.871; H -1.429 4.040 1.567; C -3.216 -2.361 1.355; C -3.121 -0.862 1.622; C -3.969 -0.094 0.624; N -1.754 -0.395 1.560; C -0.931 -0.491 2.594; C -1.349 -1.008 3.947; N 0.312 -0.093 2.359; C 1.333 -0.148 3.377; C 2.145 -1.436 3.286; C 2.230 1.076 3.264; H -4.253 -2.704 1.382; H -2.800 -2.585 0.371; H -2.647 -2.931 2.092; H -3.545 -0.663 2.615; H -5.012 -0.413 0.673; H -3.926 0.978 0.829; H -3.598 -0.262 -0.388; H -1.340 -0.195 4.676; H -2.343 -1.442 3.936; H -0.648 -1.765 4.298; H 0.882 -0.113 4.377; H 2.623 -1.520 2.308; H 1.504 -2.311 3.406; H 2.921 -1.472 4.055; H 2.675 1.144 2.268; H 3.039 1.044 3.997; H 1.653 1.988 3.423; O 2.297 -0.448 -0.131; H 2.235 0.250 -0.975; H 2.902 -0.101 0.524"}}, "rates": {"method": "Transition-state theory for this one path, with no tunnelling or recrossing, for a free precursor molecule in 100 Pa of the co-reactant. It's capped where the step or its reverse would outrun the collisions of hard spheres 5 Å across. Where the two bind by over about 90 kJ/mol, most of the precursor can be held as their complex, and reacts more slowly than this. It's the forward rate alone, in the high-pressure limit, so a small molecule at a reactor's pressure can be far slower, and a surface far faster. The rates aren't checked against measurements, and an error of 10 kJ/mol changes one 8-fold at 300 °C. The methods share their entropies, whose error can be tenfold too, and isn't in the spread.", "200 °C": {"log10_of_the_rate_per_s": {"ωB97M-V": 4.9, "PBE0-D3(BJ)": 5.9, "r²SCAN-D4": 6.3, "ωB97M(2)": 5.1}, "spread_across_methods_in_powers_of_ten": 1.4, "in_ωB97M-V": {"set_by": "the products' parting", "ΔH_kJ_per_mol": 56, "log10_of_the_prefactor_of_exp(−ΔH/RT)_per_s": 11.1}}, "300 °C": {"log10_of_the_rate_per_s": {"ωB97M-V": 5.6, "PBE0-D3(BJ)": 5.7, "r²SCAN-D4": 6.6, "ωB97M(2)": 5.3}, "spread_across_methods_in_powers_of_ten": 1.3, "in_ωB97M-V": {"set_by": "the saddle", "ΔH_kJ_per_mol": -49, "log10_of_the_prefactor_of_exp(−ΔH/RT)_per_s": 1.1}}, "400 °C": {"log10_of_the_rate_per_s": {"ωB97M-V": 5.0, "PBE0-D3(BJ)": 5.1, "r²SCAN-D4": 5.8, "ωB97M(2)": 4.7}, "spread_across_methods_in_powers_of_ten": 1.1, "in_ωB97M-V": {"set_by": "the saddle", "ΔH_kJ_per_mol": -48, "log10_of_the_prefactor_of_exp(−ΔH/RT)_per_s": 1.2}}}, "species": [{"species": "Y(iPr-amd)3", "name": "tris(N,N'-diisopropylacetamidinato)yttrium", "formula": "C24H51N6Y", "spin": "singlet", "starts_relaxed": {"by the learned potential": 56, "by DFT, until clearly higher": 2}, "in_PBE0-D3(BJ)": {"bonds_to_the_centre": [{"ligand": "iPr-amd", "count": 1, "binds": "by 2 of its 2 possible donor atoms", "distances_Å": {"Y–N": [2.356, 2.369]}, "sum_of_those_bonds'_orders": 0.84, "ligand's_intrinsic_charge_e": -0.44}, {"ligand": "iPr-amd", "count": 1, "binds": "by 2 of its 2 possible donor atoms", "distances_Å": {"Y–N": [2.356, 2.357]}, "sum_of_those_bonds'_orders": 0.85, "ligand's_intrinsic_charge_e": -0.43}, {"ligand": "iPr-amd", "count": 1, "binds": "by 2 of its 2 possible donor atoms", "distances_Å": {"Y–N": [2.342, 2.366]}, "sum_of_those_bonds'_orders": 0.86, "ligand's_intrinsic_charge_e": -0.43}], "angles_degrees": {"N–Y–N": [57, 98, 99, 100, 101, 106, 109, 112, 146, 154, 159]}, "centre's_charge_e": {"intrinsic": 1.29, "Bader": 2.23}, "dipole_moment_D": 0.78, "highest_filled_level_eV": -5.39, "orbital_gap_eV": 5.12, "zero_point_energy_kJ_per_mol": 1922.3, "entropy_at_298_K_J_per_mol_K": 986, "strongest_harmonic_infrared_bands_[cm⁻¹,km/mol]": [[1252, 277], [1458, 271], [1560, 456], [1571, 1099], [3124, 492]], "atoms_Å": "Y 0.000 0.000 0.000; C -3.492 0.744 -2.513; C -2.062 0.456 -2.954; C -1.325 1.750 -3.267; N -1.329 -0.268 -1.943; C -1.236 -1.592 -1.924; C -2.019 -2.490 -2.845; N -0.395 -2.085 -1.024; C -0.291 -3.500 -0.758; C 1.146 -3.832 -0.389; C -1.237 -3.909 0.366; H -4.032 -0.180 -2.298; H -4.041 1.295 -3.280; H -3.488 1.343 -1.599; H -2.103 -0.121 -3.886; H -1.247 2.367 -2.368; H -1.846 2.323 -4.037; H -0.312 1.538 -3.613; H -2.551 -3.247 -2.267; H -2.745 -1.941 -3.436; H -1.345 -3.017 -3.525; H -0.545 -4.083 -1.652; H 1.258 -4.894 -0.159; H 1.823 -3.580 -1.206; H 1.446 -3.258 0.491; H -1.163 -4.977 0.582; H -2.274 -3.682 0.110; H -0.990 -3.351 1.272; C 4.299 0.957 -1.296; C 2.933 0.742 -1.939; C 2.791 -0.694 -2.415; N 1.860 1.031 -1.016; C 1.388 2.254 -0.820; C 1.963 3.476 -1.483; N 0.328 2.333 -0.024; C -0.219 3.603 0.388; C 0.489 4.120 1.637; C -1.705 3.445 0.663; H 4.409 0.303 -0.429; H 5.106 0.734 -1.999; H 4.420 1.986 -0.952; H 2.865 1.385 -2.828; H 2.875 -1.382 -1.570; H 3.570 -0.948 -3.137; H 1.816 -0.855 -2.879; H 2.852 3.252 -2.064; H 1.219 3.920 -2.148; H 2.220 4.229 -0.738; H -0.108 4.356 -0.404; H 1.563 4.222 1.474; H 0.345 3.412 2.457; H 0.093 5.091 1.945; H -2.232 3.098 -0.228; H -1.857 2.710 1.458; H -2.150 4.390 0.980; C -3.003 -1.505 3.159; C -2.607 -0.198 2.481; C -3.561 0.093 1.334; N -1.263 -0.249 1.957; C -0.183 -0.280 2.735; C -0.237 -0.042 4.221; N 0.960 -0.498 2.104; C 2.236 -0.408 2.777; C 3.192 -1.414 2.156; C 2.809 1.002 2.684; H -4.023 -1.449 3.549; H -2.954 -2.323 2.438; H -2.337 -1.750 3.988; H -2.715 0.617 3.214; H -4.595 0.128 1.682; H -3.328 1.047 0.860; H -3.480 -0.688 0.574; H 0.474 0.734 4.506; H -1.228 0.260 4.548; H 0.041 -0.950 4.760; H 2.131 -0.667 3.838; H 3.304 -1.214 1.088; H 2.814 -2.431 2.271; H 4.179 -1.357 2.619; H 2.923 1.284 1.635; H 3.785 1.066 3.171; H 2.144 1.731 3.151"}}, {"species": "H2O", "name": "water", "formula": "H2O", "smiles": "O", "spin": "singlet"}, {"species": "Y(OH)(iPr-amd)2", "name": "bis(N,N'-diisopropylacetamidinato)(hydroxo)yttrium", "formula": "C16H35N4OY", "spin": "singlet", "starts_relaxed": {"by the learned potential": 48, "by DFT, until clearly higher": 2}, "in_PBE0-D3(BJ)": {"bonds_to_the_centre": [{"ligand": "OH", "count": 1, "distances_Å": {"Y–O": 2.029}, "bond_order": 0.94, "relaxed_force_constant_N_per_m": 284, "ligand's_intrinsic_charge_e": -0.48}, {"ligand": "iPr-amd", "count": 1, "binds": "by 2 of its 2 possible donor atoms", "distances_Å": {"Y–N": [2.327, 2.363]}, "sum_of_those_bonds'_orders": 0.88, "ligand's_intrinsic_charge_e": -0.43}, {"ligand": "iPr-amd", "count": 1, "binds": "by 2 of its 2 possible donor atoms", "distances_Å": {"Y–N": [2.327, 2.352]}, "sum_of_those_bonds'_orders": 0.89, "ligand's_intrinsic_charge_e": -0.43}], "angles_degrees": {"N–Y–N": [57, 99, 104, 115, 143], "N–Y–O": [108, 109, 122]}, "centre's_charge_e": {"intrinsic": 1.34, "Bader": 2.23}, "dipole_moment_D": 1.77, "highest_filled_level_eV": -5.59, "orbital_gap_eV": 5.28, "zero_point_energy_kJ_per_mol": 1313.5, "entropy_at_298_K_J_per_mol_K": 794, "strongest_harmonic_infrared_bands_[cm⁻¹,km/mol]": [[1461, 153], [1512, 196], [1576, 1065], [3118, 169], [3124, 249]], "atoms_Å": "Y 0.000 0.000 0.000; O 0.651 0.931 -1.681; H 0.958 1.372 -2.464; C -2.386 -3.757 -0.733; C -1.171 -3.129 -1.406; C -1.588 -2.321 -2.624; N -0.445 -2.266 -0.502; C 0.500 -2.706 0.315; C 0.834 -4.163 0.488; N 1.163 -1.763 0.977; C 2.107 -2.065 2.024; C 1.406 -2.135 3.377; C 3.192 -1.001 2.036; H -2.928 -4.407 -1.424; H -2.096 -4.348 0.138; H -3.070 -2.977 -0.391; H -0.522 -3.938 -1.767; H -0.718 -1.877 -3.110; H -2.115 -2.945 -3.349; H -2.260 -1.508 -2.334; H 1.873 -4.347 0.209; H 0.726 -4.449 1.535; H 0.196 -4.806 -0.109; H 2.596 -3.031 1.841; H 0.911 -1.183 3.582; H 2.114 -2.341 4.185; H 0.642 -2.914 3.385; H 2.751 -0.018 2.223; H 3.707 -0.964 1.074; H 3.929 -1.194 2.818; C -3.932 0.221 -0.036; C -3.295 0.436 1.327; C -3.496 -0.788 2.216; N -1.890 0.715 1.155; C -1.215 1.525 1.968; C -1.940 2.336 3.009; N 0.094 1.546 1.771; C 1.043 2.445 2.398; C 0.794 3.919 2.089; C 1.272 2.187 3.886; H -3.465 -0.628 -0.540; H -5.000 0.011 0.055; H -3.803 1.102 -0.666; H -3.806 1.285 1.796; H -3.059 -0.633 3.204; H -3.003 -1.655 1.768; H -4.557 -1.021 2.342; H -2.494 1.677 3.679; H -1.268 2.942 3.602; H -2.667 2.994 2.528; H 1.997 2.206 1.914; H -0.102 4.305 2.577; H 0.678 4.060 1.014; H 1.639 4.524 2.425; H 1.476 1.130 4.060; H 0.418 2.466 4.504; H 2.133 2.761 4.237"}}, {"species": "HiPr-amd", "name": "N,N'-diisopropylacetamidine", "formula": "C8H18N2", "smiles": "CC(=NC(C)C)NC(C)C", "spin": "singlet"}], "run_times": ["search over shapes, conformers and spins, with the learned potential OrbMol-v2, 4 runs (3 to 82 atoms): 13 to 3,859 s each on 4 vCPUs (AMD EPYC, Intel Xeon).", "PBE0-D3(BJ) relaxations and vibrations, in the DFT code (82 atoms): 138 s on one H200.", "single points in four functionals, with PBE0's charges and bond orders, in the DFT code, 2 runs (82 to 85 atoms): 68 to 77 s each on one H200.", "PBE0-D3(BJ) relaxations and vibrations, in the DFT code (3 atoms): 7 s on 4 vCPUs (AMD EPYC).", "single points in four functionals, with PBE0's charges and bond orders, in the DFT code (3 atoms): 13 s on 4 vCPUs (AMD EPYC).", "PBE0-D3(BJ) relaxations and vibrations, in the DFT code (57 atoms): 1,874 s on 32 vCPUs (Intel Xeon).", "single points in four functionals, with PBE0's charges and bond orders, in the DFT code (57 atoms): 652 s on 32 vCPUs (Intel Xeon).", "PBE0-D3(BJ) relaxations and vibrations, in the DFT code (28 atoms): 95 s on 16 vCPUs (AMD EPYC).", "single points in four functionals, with PBE0's charges and bond orders, in the DFT code (28 atoms): 60 s on 16 vCPUs (AMD EPYC).", "PBE0 single points without and with spin–orbit coupling, in the DFT code, 2 runs (82 to 85 atoms): 70 to 75 s each on 32 vCPUs (AMD EPYC).", "PBE0 single points without and with spin–orbit coupling, in the DFT code (3 atoms): 3 s on 4 vCPUs (AMD EPYC).", "PBE0 single points without and with spin–orbit coupling, in the DFT code (57 atoms): 103 s on 16 vCPUs (AMD EPYC).", "PBE0 single points without and with spin–orbit coupling, in the DFT code (28 atoms): 14 s on 8 vCPUs (AMD EPYC).", "search for the saddle point, with the learned potential OrbMol-v2 (85 atoms): 7,893 s on 4 vCPUs (AMD EPYC).", "PBE0-D3(BJ) saddle search and vibrations, in the DFT code (85 atoms): 76 s on one H200."]}